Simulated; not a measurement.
{"material": "amorphous SiO₂/largely crystalline HfO₂ with an oxide layer of 50% Eu and 50% Rb", "family": "dipole layers between amorphous silica and largely crystalline hafnia", "design": {"dopant": "Eu", "codopant": "Rb", "share": 50}, "added_cations_1e14_per_cm2": {"Eu": 3.63, "Rb": 3.63}, "method": "Learned potentials made this structure. NEP89 quenched the two films, and PET-MAD relaxed them, and then, with every mass set to 25 u, melted the middle of the stack at 5000 K, held it at 3200 K for 4.5 ps, cooled it to 1400 K in 9 ps and then to 100 K, and relaxed it. r²SCAN in VASP at 420 eV (PAW, Γ point, dipole correction) then relaxed it for up to 12 steps, towards 0.12 eV/Å. Atoms tagged 0 stayed where the potentials put them, and those tagged 2 moved as one body. A threshold shift is the vacuum step of a blank, which is the same stack with a layer of HfO₂, less this stack's. The learned potential is poor for open 4f shells, so it melted Y in place of Eu, and only the DFT relaxation tells the two apart. There Eu is trivalent, with its 4f electrons held in the core, so their levels are left out of the gap. Our DFT code has no PAW file of Eu, Gd or Yb with 4f in the core, so VASP calculated these cells. The undoped ones are our DFT code's.", "check_against_measurements": "This method missed its check: for six elements, differences between mean shifts were 0.32 V off, where 0.25 was allowed and predicting no change gives 0.44. That supports a large change's direction, and not its size. The other quantities are unchecked. No measured shift was compared for Eu. No measured shift was compared for Rb.", "limits": "There is no silicon channel, gate metal or fixed charge, and the layer was put at the interface by hand. The potentials have no explicit long-range electrostatics. PET-MAD's energies favour large dipoles more than r²SCAN's do, so it probably exaggerates differences between layers. The slab's free faces can set its gap. The melt's height is fixed by an assumed volume for each oxide, which the added thickness mostly repeats.", "note": "This is one small glass. Its step scatters from glass to glass by 0.6 to 1.2 V, depending on the layer, so only the mean of many is a prediction. A state's shares are of its weight inside VASP's PAW spheres, and another division would give other shares.", "zero_of_the_shifts": "The blank only adds HfO₂ to HfO₂, which should shift nothing, yet its vacuum step lies 0.26 ± 0.05 V from that of the stack with no layer, for an unknown cause. So the zero of these shifts is unsure by about that much, and those from the blank were mostly more negative than the measured ones.", "threshold_shift_of_all_cells_V": {"mean": -1.35, "standard_error": 0.097, "cells": 124, "mean_from_the_stack_with_no_layer": -1.085}, "r2SCAN": {"vacuum_step_hafnia_less_silica_eV": 0.002, "slab_gap_eV": 4.237, "highest_filled_state_shares": {"Si": 0.0, "O": 0.86, "Hf": 0.06, "Rb": 0.0, "Eu": 0.08}, "lowest_empty_state_shares": {"Si": 0.24, "O": 0.56, "Hf": 0.06, "Rb": 0.04, "Eu": 0.1}, "threshold_shift_V": -1.696, "largest_force_left_eV_per_angstrom": 0.184, "dopants": {"Eu": {"effective_coordination_number": 4.55, "oxygen_bond_angstrom": 2.279, "share_of_its_oxygens_on_Si": 0.67, "share_of_its_oxygens_on_Hf": 0.27}, "Rb": {"effective_coordination_number": 5.74, "oxygen_bond_angstrom": 2.922, "share_of_its_oxygens_on_Si": 0.83, "share_of_its_oxygens_on_Hf": 0.13}}, "Si_O_Si_bridges": 43, "oxygens_on_one_Si": 10, "O_O_bonds": 0}, "structure_from_the_learned_potentials": {"cell_angstrom": [10.5, 10.5, 29.0], "elements": "Si O O O O O Si O O O O O Si Si O Si O O O Si O O O Si O Si Si Si O O Si Si O Si Si Si O O O Si Si O Si O O Si O O O O O Si O Si O O O O Si O Si O Si O O O O O O O O O O O O O O O Hf Hf O O O O O Hf Hf Hf Hf O O O O O O O Hf O Hf Hf O Hf O Hf Hf O O O O O Hf O O O O O O Hf O O O Hf O O Hf Hf O Hf O O Hf O Hf Hf O Hf O O O O O O Hf Hf Rb O O O Rb O O O Rb Eu Eu Rb Eu O O Eu", "tags": "1101111100111111100001001000011101100010000010000010101010100010111001111112221212212121112122112122222122211121121221121211111222122122111222111111111111111111", "positions_angstrom": [[10.446, 2.976, 11.025], [1.399, 5.775, 12.916], [5.498, 1.942, 7.582], [5.174, 7.538, 11.466], [0.247, 2.324, 12.465], [3.595, 8.128, 9.398], [2.534, 6.973, 9.14], [1.06, 0.808, 14.209], [8.62, 5.064, 6.482], [3.021, 6.167, 7.788], [5.341, 1.57, 12.103], [9.106, 3.857, 10.765], [4.857, 8.554, 10.282], [6.843, 1.983, 12.741], [6.832, 7.995, 13.516], [8.982, 4.904, 15.252], [7.611, 5.895, 11.414], [2.45, 4.68, 5.579], [6.457, 4.384, 7.811], [3.416, 8.642, 6.043], [3.221, 0.674, 7.222], [8.382, 5.821, 8.962], [1.993, 8.897, 6.839], [6.089, 3.212, 6.76], [8.152, 5.207, 13.862], [8.752, 9.887, 7.104], [2.376, 6.126, 6.273], [6.188, 8.374, 7.594], [5.011, 3.895, 5.756], [3.924, 1.686, 9.735], [1.123, 5.586, 11.38], [4.114, 0.987, 11.24], [9.232, 0.253, 5.805], [8.83, 5.432, 10.464], [7.069, 5.053, 12.712], [0.744, 7.982, 7.366], [3.233, 3.182, 7.575], [9.786, 8.64, 7.277], [1.063, 7.618, 8.893], [7.53, 5.58, 7.598], [8.826, 3.444, 6.383], [0.48, 1.343, 7.422], [0.002, 1.269, 5.862], [3.533, 9.895, 5.013], [2.388, 6.16, 10.506], [3.462, 3.5, 5.975], [7.404, 2.807, 5.912], [4.726, 8.61, 6.976], [8.807, 0.345, 8.423], [3.287, 2.171, 5.068], [4.196, 7.686, 14.018], [3.953, 1.818, 8.124], [2.725, 1.229, 12.037], [2.821, 0.724, 5.616], [2.434, 3.139, 13.877], [9.991, 2.781, 5.456], [8.119, 1.183, 12.182], [9.069, 2.975, 7.925], [5.435, 7.342, 13.091], [6.768, 6.92, 7.176], [9.789, 1.638, 8.482], [0.836, 6.633, 6.435], [1.718, 1.858, 13.23], [7.237, 9.408, 6.93], [4.5, 9.964, 10.935], [10.434, 1.792, 9.93], [1.163, 4.034, 10.823], [3.229, 7.18, 5.362], [1.272, 0.677, 5.102], [10.19, 6.227, 10.881], [6.771, 3.561, 12.235], [6.114, 8.606, 9.215], [0.955, 5.371, 19.988], [8.934, 5.287, 20.265], [0.956, 1.872, 20.177], [10.031, 5.35, 23.938], [1.974, 5.356, 23.977], [7.542, 3.608, 22.169], [2.406, 1.874, 18.765], [0.826, 0.1, 23.558], [9.865, 3.559, 15.117], [10.068, 3.6, 21.981], [1.975, 8.849, 23.977], [6.48, 0.229, 18.292], [4.776, 5.362, 23.919], [10.312, 0.081, 19.835], [3.406, 8.855, 22.443], [10.408, 3.636, 19.859], [2.432, 5.37, 18.421], [3.907, 7.027, 18.311], [4.777, 1.861, 23.921], [8.961, 0.135, 18.28], [10.068, 7.102, 21.981], [4.817, 7.107, 21.961], [1.294, 3.577, 18.228], [3.684, 1.9, 20.348], [8.659, 5.358, 22.465], [3.666, 8.874, 20.254], [8.659, 1.858, 22.465], [0.826, 7.102, 23.56], [7.544, 7.11, 22.17], [6.067, 0.11, 23.553], [4.776, 8.859, 23.917], [2.393, 8.975, 18.478], [0.828, 3.601, 23.56], [2.288, 0.102, 22.159], [4.816, 3.605, 21.964], [6.192, 1.868, 20.189], [9.047, 3.465, 18.368], [6.22, 5.557, 19.574], [6.069, 3.609, 23.552], [8.92, 1.805, 20.361], [8.783, 7.111, 18.357], [7.216, 5.36, 23.982], [3.779, 3.514, 18.314], [2.291, 3.605, 22.162], [10.031, 8.858, 23.937], [7.673, 8.985, 18.451], [6.183, 8.713, 19.779], [1.978, 1.851, 23.977], [3.728, 0.267, 18.38], [6.069, 7.109, 23.55], [6.536, 3.465, 18.267], [0.892, 8.87, 20.038], [4.976, 7.096, 19.94], [7.875, 5.139, 18.429], [1.238, 0.197, 18.299], [3.408, 1.854, 22.445], [7.219, 1.861, 23.987], [7.54, 0.111, 22.171], [5.095, 3.63, 19.788], [7.216, 8.861, 23.983], [3.407, 5.357, 22.445], [5.072, 0.116, 19.81], [2.288, 7.105, 22.158], [8.658, 8.86, 22.464], [8.881, 8.902, 20.276], [2.807, 5.545, 16.354], [3.696, 5.325, 20.273], [4.815, 0.108, 21.964], [10.036, 1.852, 23.934], [10.067, 0.098, 21.978], [10.315, 7.129, 19.786], [7.674, 1.825, 18.786], [4.069, 4.198, 11.444], [6.726, 8.161, 16.813], [1.283, 7.138, 18.291], [7.041, 1.955, 14.333], [8.346, 9.126, 11.285], [5.649, 5.686, 13.178], [2.898, 8.813, 16.581], [9.121, 9.637, 14.708], [4.977, 3.071, 15.775], [1.365, 4.806, 14.882], [9.275, 1.204, 14.2], [1.422, 8.658, 14.302], [4.356, 7.449, 16.19], [10.008, 6.182, 15.288], [7.86, 5.168, 16.394], [8.21, 7.848, 15.178]]}, "structure_after_r2SCAN": {"cell_angstrom": [10.5, 10.5, 29.0], "elements": "Si O O O O O Si O O O O O Si Si O Si O O O Si O O O Si O Si Si Si O O Si Si O Si Si Si O O O Si Si O Si O O Si O O O O O Si O Si O O O O Si O Si O Si O O O O O O O O O O O O O O O Hf Hf O O O O O Hf Hf Hf Hf O O O O O O O Hf O Hf Hf O Hf O Hf Hf O O O O O Hf O O O O O O Hf O O O Hf O O Hf Hf O Hf O O Hf O Hf Hf O Hf O O O O O O Hf Hf Rb O O O Rb O O O Rb Eu Eu Rb Eu O O Eu", "tags": "1101111100111111100001001000011101100010000010000010101010100010111001111112221212212121112122112122222122211121121221121211111222122122111222111111111111111111", "positions_angstrom": [[10.428, 2.946, 11.027], [1.373, 5.635, 12.915], [5.498, 1.942, 7.582], [5.33, 7.595, 11.515], [0.202, 2.342, 12.488], [3.659, 8.014, 9.442], [2.541, 6.932, 9.161], [0.96, 0.626, 14.097], [8.62, 5.064, 6.482], [3.021, 6.167, 7.788], [5.252, 1.487, 12.127], [9.091, 3.826, 10.749], [4.898, 8.529, 10.303], [6.756, 1.928, 12.721], [6.739, 7.829, 13.768], [8.879, 4.764, 15.259], [7.614, 5.85, 11.441], [2.45, 4.68, 5.579], [6.457, 4.384, 7.811], [3.416, 8.642, 6.043], [3.221, 0.674, 7.222], [8.37, 5.811, 8.97], [1.993, 8.897, 6.839], [6.089, 3.212, 6.76], [8.114, 4.924, 13.82], [8.752, 9.887, 7.104], [2.376, 6.126, 6.273], [6.188, 8.374, 7.594], [5.011, 3.895, 5.756], [3.912, 1.68, 9.726], [1.103, 5.526, 11.371], [4.046, 0.944, 11.219], [9.232, 0.253, 5.805], [8.817, 5.404, 10.468], [7.028, 4.93, 12.668], [0.744, 7.982, 7.366], [3.233, 3.182, 7.575], [9.786, 8.64, 7.277], [1.09, 7.618, 8.892], [7.53, 5.58, 7.598], [8.826, 3.444, 6.383], [0.48, 1.343, 7.422], [0.002, 1.269, 5.862], [3.533, 9.895, 5.013], [2.372, 6.112, 10.518], [3.462, 3.5, 5.975], [7.404, 2.807, 5.912], [4.726, 8.61, 6.976], [8.807, 0.345, 8.423], [3.287, 2.171, 5.068], [4.046, 7.545, 13.916], [3.953, 1.818, 8.124], [2.633, 1.196, 11.969], [2.821, 0.724, 5.616], [2.385, 2.951, 13.954], [9.991, 2.781, 5.456], [8.031, 1.08, 12.224], [9.069, 2.975, 7.925], [5.393, 7.238, 13.136], [6.768, 6.92, 7.176], [9.789, 1.638, 8.482], [0.836, 6.633, 6.435], [1.639, 1.739, 13.21], [7.237, 9.408, 6.93], [4.424, 9.935, 10.88], [10.424, 1.762, 9.936], [1.142, 3.991, 10.768], [3.229, 7.18, 5.362], [1.272, 0.677, 5.102], [10.186, 6.197, 10.87], [6.696, 3.47, 12.103], [6.13, 8.602, 9.212], [0.845, 5.424, 19.949], [8.828, 5.36, 20.199], [0.853, 1.928, 20.124], [9.941, 5.399, 23.884], [1.884, 5.405, 23.923], [7.452, 3.656, 22.115], [2.295, 1.922, 18.731], [0.736, 0.149, 23.504], [9.744, 3.399, 15.243], [9.978, 3.648, 21.927], [1.885, 8.898, 23.923], [6.369, 0.28, 18.299], [4.685, 5.411, 23.865], [10.221, 0.138, 19.79], [3.316, 8.903, 22.389], [10.302, 3.686, 19.815], [2.329, 5.43, 18.436], [3.738, 7.112, 18.315], [4.687, 1.91, 23.867], [8.839, 0.188, 18.276], [9.978, 7.15, 21.927], [4.727, 7.155, 21.906], [1.185, 3.636, 18.186], [3.586, 1.943, 20.302], [8.569, 5.406, 22.411], [3.554, 8.937, 20.212], [8.568, 1.906, 22.411], [0.736, 7.151, 23.506], [7.454, 7.158, 22.116], [5.977, 0.159, 23.499], [4.686, 8.908, 23.863], [2.287, 9.013, 18.438], [0.737, 3.65, 23.506], [2.198, 0.151, 22.105], [4.726, 3.654, 21.91], [6.084, 1.93, 20.162], [8.927, 3.525, 18.348], [6.096, 5.64, 19.507], [5.978, 3.657, 23.498], [8.835, 1.863, 20.321], [8.692, 7.173, 18.253], [7.126, 5.408, 23.928], [3.667, 3.558, 18.307], [2.2, 3.654, 22.108], [9.941, 8.907, 23.883], [7.542, 9.05, 18.506], [6.064, 8.786, 19.822], [1.888, 1.9, 23.923], [3.614, 0.324, 18.348], [5.978, 7.158, 23.495], [6.43, 3.522, 18.258], [0.782, 8.916, 19.969], [4.864, 7.171, 19.904], [7.753, 5.194, 18.412], [1.127, 0.247, 18.261], [3.317, 1.903, 22.391], [7.128, 1.91, 23.933], [7.45, 0.16, 22.117], [4.986, 3.688, 19.76], [7.126, 8.91, 23.929], [3.316, 5.406, 22.391], [4.947, 0.182, 19.788], [2.197, 7.153, 22.104], [8.568, 8.909, 22.41], [8.783, 8.926, 20.229], [2.749, 5.548, 16.384], [3.6, 5.383, 20.231], [4.725, 0.156, 21.91], [9.946, 1.9, 23.88], [9.976, 0.147, 21.924], [10.208, 7.18, 19.728], [7.562, 1.882, 18.788], [3.912, 4.088, 11.676], [6.531, 8.136, 16.956], [1.154, 7.178, 18.238], [6.902, 1.976, 14.317], [8.291, 8.942, 11.612], [5.616, 5.585, 13.126], [2.813, 8.879, 16.544], [9.027, 9.557, 14.841], [4.853, 2.844, 15.844], [1.316, 4.684, 14.963], [9.167, 1.146, 14.318], [1.277, 8.489, 14.333], [4.297, 7.462, 16.159], [9.93, 6.025, 15.268], [7.751, 5.168, 16.363], [8.172, 7.724, 15.455]]}, "run_times": ["melt and quench of 2 cells with the learned potential PET-MAD, 64 runs (160 atoms): 1,997 to 6,272 s each on 4 vCPUs (AMD EPYC, Intel Xeon).", "r²SCAN relaxation in VASP, 124 runs (160 atoms): 859 to 5,820 s each on 16 vCPUs (AMD EPYC, Intel Xeon).", "HSE06 single point in VASP, 4 runs (160 atoms): 1,174 to 1,704 s each on 16 vCPUs (AMD EPYC).", "r²SCAN relaxation in VASP, with no result as it passed its time limit: 24,004 s on 16 vCPUs (AMD EPYC)."]}